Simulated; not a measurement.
{"title": "Electromigration: the electrons' wind on Al as it jumps into a vacancy of Ni5Al3", "method": "Plane-wave PAW DFT, at 570 eV with a Fermi–Dirac smearing of 0.1 eV and no spin–orbit coupling, in a cell of 128 sites at the cold lattice. r²SCAN relaxed this named jump's ends, from shaken starts, and its path, by a nudged elastic band of five images that also tried three routes to the side, and searched its start and top for lower electronic states. Other routes through the crystal weren't searched here. On a spline through that band, and with no further relaxation, 13 images (half of them by symmetry) gave self-consistent Hamiltonians on 4×4×4 k-points, which the program projected on s, p and d orbitals on 2×2×2. The highest energy is that of a parabola through the top three. The wind is from our own script, and not from that program. It sets each Hamiltonian into the infinite crystal, solves for the scattered waves at the Fermi level (broadened by 0.06 eV) to all orders, fills them as a current would with one relaxation time for all, and sums their work on the atom and its yielding neighbours. Between images it interpolates the Hamiltonians by a cubic, and takes more points of that wherever the force peaks. PBEsol, RPBE and LAK take the same path, scaled to each one's own volume of the crystal, and start from the same spin state. This is a jump in the bulk, whereas atoms in a thin line mostly move along its boundaries and faces. LAK's energies aren't given.", "our tests": "From cells of 64 sites to ones of 108 or 125, r²SCAN's K changed by 1 to 11% for the own atoms of Al, Cu and Mo, by 9 µΩ·cm (over half of a value near zero) for Rh's, and by 40% for Ni in NiAl. From about 100 sites to twice as many, it changed by 7% for that jump and by 4% for one of Al in CuAl2. Twice as many images changed it by 2% or less for Mn in Cu and Nb in Al3Nb, by 3 and 12 µΩ·cm (17% and nearly all, of values near zero) for Ir in IrAl and Rh in RhSi, and by 6 to 48% for Co in Cu, Rh, Ir, W and Co2Si, whose electronic state seems to switch on the way. A band of 11 images changed it by at most 5% in five crooked jumps, and twice the broadening raised Mo's by 11%. On unrelaxed jumps in PBEsol, a rough second route through the program's own linear response gave the force at the top within about 15% in Cu and Al and 35% in Mo. The single relaxation time is untested, and matters most where electrons and holes nearly cancel.", "lab check": "This method missed its lab check. Against 14 firmly measured effective charges times resistivities, nearly all in noble or simple metals, the main method had the wrong sign in 1 (sodium, whose cold cell distorted), and erred by a factor of 1.7 on average, with a wrong sign counted as tenfold. Against 14 less certain ones it had the wrong sign in 4, and the factor was 3.3. In transition metals its sign was wrong in 3 of 4. Most measurements include the direct force, and laboratories differ severalfold. We found none for Ru, Mo, Rh, Ir, W or a compound.", "host": {"formula": "Ni5Al3", "structure": "space group Cmmm", "space group": "Cmmm (65)", "a, b and c in r²SCAN, Å": [6.561, 7.413, 3.732]}, "jump": {"sites": "from the Al site 4j to another", "length, Å": 3.31, "in units of a, b and c": [0.5, 0.06, 0.0], "its path, in r²SCAN": "With its copies this jump leads only along chains."}, "result": {"about": "K is the current's work over the whole jump, divided by the jump's length, the charge e and the current density. It's negative where the atom is pushed along the electrons' flow, towards the anode, and K over the metal's resistivity is the wind's part of this jump's effective charge Z*. The field's direct force isn't in it. An element's measured Z* combines all the jumps that carry it through the crystal, and a solute's also has the flow of vacancies around it.", "the wind's coefficient K, in µΩ·cm, for a current along the jump": {"r²SCAN": 74, "PBEsol": 78, "RPBE": 78, "LAK": 70}, "K with the Fermi level 0.05 eV lower and higher, in r²SCAN": [70, 78], "direction": "As calculated, with the current along the jump, the wind pushes it against the electrons' flow in each method, and their range is 11% of their mean. K's real sign may be the opposite, since this method often had the wrong sign against the few, uncertain measurements in transition metals.", "the size of its mean force at 10 MA/cm², in r²SCAN, eV/µm": 0.074, "the highest energy over the start, with no current, eV": {"r²SCAN": 2.79, "PBEsol": 2.68, "RPBE": 2.42}, "rates": {"about": "The common logarithm of (kT/h) exp(−E/kT), per second, for this jump once the vacancy is there, with the highest energy as E. The prefactor is assumed, so it may be a power of ten or two off. In our tests, larger cells changed such barriers by up to 7%, or by up to about 2.5 powers of ten at 105 °C.", "105 °C": {"r²SCAN": -24.3, "PBEsol": -22.8, "RPBE": -19.4}, "400 °C": {"r²SCAN": -7.7, "PBEsol": -6.9, "RPBE": -5.0}}}, "along the path, in r²SCAN": {"the atom's progress along the jump at each image, Å": [0.01, 0.2, 0.42, 0.69, 1.01, 1.33, 1.65, 1.98, 2.3, 2.61, 2.89, 3.11, 3.3], "energy at each image, eV": [0.0, 0.14, 0.57, 1.27, 2.04, 2.6, 2.79, 2.6, 2.04, 1.27, 0.57, 0.14, 0.0], "K in each stretch between images, µΩ·cm": [53, 55, 62, 72, 86, 103, 103, 86, 72, 62, 55, 53], "its nearest atoms in r²SCAN, Å": {"at the start": ["1 Ni at 2.42", "1 Ni at 2.45", "2 Ni at 2.48", "2 Ni at 2.49", "2 Ni at 2.50", "1 Ni at 2.53", "1 Ni at 2.55", "2 Al at 2.76"], "at the top": ["4 Ni at 2.20"]}, "the whole defect's resistivity, µΩ·cm per at.%": {"by our script, with Ziman's formula, along the jump": {"at the start": 10.2, "at the middle image": 19.5}, "at the start, as a mean over directions": {"by that formula": 12.5, "by the program's own solver, in r²SCAN": 11.9}}}, "series": ["The electrons' wind on the host atoms in conductors for wiring"], "structures, in r²SCAN": {"crystal": {"primitive vectors, Å": [[0.0, 0.0, 3.7325], [3.2806, -3.7065, 0.0], [3.2806, 3.7065, 0.0]], "atoms, Å": ["Al 3.2806 0 0", "Al 3.2806 -2.067 1.8662", "Al 3.2806 2.067 1.8662", "Ni 0 0 0", "Ni 1.6403 1.8533 0", "Ni 1.6403 -1.8533 0", "Ni 1.8121 0 1.8662", "Ni 4.749 0 1.8662"], "supercell, in primitive vectors": [[2, 0, 2], [-2, 2, 0], [-2, 0, 2]]}, "the jump's two sites, Å": [[3.2806, -2.067, 1.8662], [6.5612, -1.6395, 1.8662]], "the atom and its nearest at the start, from its first site": ["Al 0.012 0.007 0", "Ni 1.781 -1.64 0.001", "Ni -1.802 -1.64 0", "Ni 1.663 0.22 -1.841", "Ni 1.664 0.22 1.841", "Ni 0.001 -1.64 -1.866", "Ni 0.002 -1.639 1.866", "Ni -1.639 0.216 1.863", "Ni -1.638 0.216 -1.863", "Ni 1.565 2.002 0", "Ni -1.485 2.067 0.001", "Al 0.027 2.062 1.847", "Al 0.027 2.062 -1.847", "Al 0.009 -3.28 0", "Al -3.278 0.417 0", "Al 0.024 0 3.714", "Al 0.024 0 -3.714", "Al 3.282 -1.59 -1.818", "Al 3.283 -1.59 1.818", "Al 0.028 4.111 0"], "the atom and its nearest at the top, from its first site": ["Al 1.641 0.214 0", "Ni 1.641 0.214 -2.197", "Ni 1.64 0.213 2.197", "Ni 1.773 -1.984 0.001", "Ni 1.508 2.412 -0.001", "Al 0.054 2.026 1.833", "Al 3.226 -1.599 -1.833", "Al 3.226 -1.599 1.833", "Al 0.054 2.027 -1.833", "Ni 0.043 -1.627 -1.839", "Ni 3.238 2.055 1.839", "Ni 3.238 2.056 -1.84", "Ni 0.043 -1.628 1.84", "Ni 4.74 -1.637 0", "Ni -1.459 2.064 0", "Ni 4.869 0.218 -1.832", "Ni -1.589 0.209 1.832", "Ni 4.869 0.219 1.832", "Ni -1.589 0.209 -1.832", "Ni 4.981 1.989 0", "Ni -1.7 -1.561 0"]}, "run_times": ["r²SCAN relaxation of the perfect crystal (8 atoms): 43 s on 8 vCPUs (Intel Xeon).", "r²SCAN relaxations and nudged elastic band in the DFT code (127 atoms): 5,027 s on 16 vCPUs (AMD EPYC).", "r²SCAN single points along a jump, with their models in local orbitals, in the DFT code (127 atoms): 1,908 s on 32 vCPUs (AMD EPYC).", "PBEsol stresses of the perfect crystal, for its volume, in the DFT code (8 atoms): 118 s on 8 vCPUs (Intel Xeon).", "PBEsol single points along a jump, with their models in local orbitals, in the DFT code (127 atoms): 3,653 s on 32 vCPUs (Intel Xeon).", "RPBE stresses of the perfect crystal, for its volume, in the DFT code (8 atoms): 117 s on 8 vCPUs (Intel Xeon).", "RPBE single points along a jump, with their models in local orbitals, in the DFT code (127 atoms): 1,561 s on 32 vCPUs (AMD EPYC).", "LAK stresses of the perfect crystal, for its volume, in the DFT code (8 atoms): 35 s on 8 vCPUs (AMD EPYC).", "LAK single points along a jump, with their models in local orbitals, in the DFT code (127 atoms): 3,341 s on 32 vCPUs (AMD EPYC 9755).", "r²SCAN residual resistivity in the DFT code (127 atoms): 510 s on 16 vCPUs (Intel Xeon 6975P-C)."]}